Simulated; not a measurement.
{"formula": "NiIr3", "space_group": "I4/mmm", "property": "Bader charges", "method": {"name": "r²SCAN, with Bader's analysis of the density", "program": "our DFT code", "known_error": "In our tests on over 100 crystals, our DFT code's and VASP's mean charges of an element differed by 0.01 e in the median, and by about 0.3 e at most, in perchlorates, where our DFT code's match a calculation with all the electrons."}, "notes": ["Sites are numbered by element in the order of the structure's list, and are given only where an element's atoms differ by 0.05 e or more.", "A Bader charge is not an oxidation state: in a salt it's usually smaller, and in an alloy it also counts how the atoms share the space.", "Our own script averages the atoms' charges, and gives any maximum of the density on a bond between two like atoms of a non-metal or metalloid to those atoms.", "Electrons between the atoms, as in an electride, count as an atom's unless the density has a maximum there.", "The values leave out spin–orbit coupling.", "The remaining notes are on the crystal's structure and ground state.", "r²SCAN can give a metal moments that are too large, or that the real one lacks, and can choose the wrong order."], "values": {"mean_charges_e": {"Ni": 0.38, "Ir": -0.13}, "charges_of_unlike_sites_e": {"Ir1": -0.08, "Ir2": -0.15}, "mean_basin_volumes_Å3": {"Ni": 9.4, "Ir": 14.8}}, "structure": {"cell": {"a": 3.769, "c": 7.561}, "sites": [["Ni", "2a", 0, 0, 0], ["Ir", "2b", 0, 0, 0.5], ["Ir", "4d", 0, 0.5, 0.25]], "relaxed_in": "r²SCAN", "starting_structure": "a calculated one from the Materials Project"}, "ground_state": {"method": "r²SCAN", "program": "our DFT code", "energy_above_hull_meV_per_atom": 18, "magnetic_order": "ferromagnetic"}, "run_times": {"this_property": ["Our DFT code, r²SCAN single point with Bader charges (4 atoms, 4,800 k-points, spin-polarised): 79 s on 4 vCPUs (AMD EPYC)."]}}